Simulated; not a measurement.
{"series": "Exchange of Cl in SiCl3Z with HF, in the gas", "what_changes": "the ligand Z, which stays", "about": "These values are gathered from the members' own records, and the series may have further members that aren't given here. A pair of members is compared in the methods that have both. The methods disagree on it if two put it in opposite orders, each by more than any stated margin, and it's otherwise too close to tell if one is within that margin. Signs are counted likewise. A percentage is null where the mean size is within the margin. Agreement between methods doesn't show that they're right.", "quantities": [{"quantity": "the reaction's enthalpy at 298 K, in kJ/mol", "methods_and_checks": ["Single points, in Gaussian bases, on PBE0-D3(BJ) structures, with shared vibrational and spin–orbit terms. CCSD(T) is in a triple-zeta basis, with MP2's correction to quadruple zeta. A member may never have been made. The check that follows covers only the members that are marked as within it. On 30 measured exchange enthalpies (nearly all the mean, per ligand, of replacing all of a centre's halides, methyls or hydrides with HF or water), ωB97M-V is off by a mean of 5 kJ/mol (11%), and passes the marks that were set beforehand."], "members": [{"member": "SiHCl3 (Z = H)", "note": "It's within the check.", "ωB97M-V": -49.2, "PBE0-D3(BJ)": -40.9, "r²SCAN-D4": -51.1, "ωB97M(2)": -49.9, "CCSD(T)": -51.6}, {"member": "SiMeCl3 (Z = Me)", "note": "It's within the check.", "ωB97M-V": -49.8, "PBE0-D3(BJ)": -41.6, "r²SCAN-D4": -52.2, "ωB97M(2)": -50.0, "CCSD(T)": -51.7}, {"member": "Si(nPr)Cl3 (Z = nPr, propyl)", "note": "It's within the check.", "ωB97M-V": -48.7, "PBE0-D3(BJ)": -40.4, "r²SCAN-D4": -51.0, "ωB97M(2)": -48.5, "CCSD(T)": -50.3}, {"member": "Si(SiCl3)Cl3 (Z = SiCl3, trichlorosilyl)", "note": "It's within the check.", "ωB97M-V": -42.7, "PBE0-D3(BJ)": -34.1, "r²SCAN-D4": -45.1, "ωB97M(2)": -43.0, "CCSD(T)": -44.5}, {"member": "SiCl4 (Z = Cl)", "note": "It's within the check.", "ωB97M-V": -51.3, "PBE0-D3(BJ)": -42.9, "r²SCAN-D4": -54.0, "ωB97M(2)": -51.8, "CCSD(T)": -53.8}], "agreement": {"margin": 4.0, "all methods": {"on_each_member's_sign": {"agree": 5, "disagree": 0}, "on_each_pair's_order": {"agree": 4, "disagree": 0, "too_close_to_tell": 6}}, "PBE0-D3(BJ) against ωB97M-V": {"on_each_member's_sign": {"agree": 5, "disagree": 0}, "on_each_pair's_order": {"agree": 4, "disagree": 0, "too_close_to_tell": 6}, "mean_difference": 8.36, "mean_absolute_difference_as_percent_of_the_mean_size": 17.3, "mean_absolute_difference_in_changes_between_members_as_percent_of_their_mean_size": null}, "r²SCAN-D4 against ωB97M-V": {"on_each_member's_sign": {"agree": 5, "disagree": 0}, "on_each_pair's_order": {"agree": 4, "disagree": 0, "too_close_to_tell": 6}, "mean_difference": -2.34, "mean_absolute_difference_as_percent_of_the_mean_size": 4.8, "mean_absolute_difference_in_changes_between_members_as_percent_of_their_mean_size": null}, "ωB97M(2) against ωB97M-V": {"on_each_member's_sign": {"agree": 5, "disagree": 0}, "on_each_pair's_order": {"agree": 4, "disagree": 0, "too_close_to_tell": 6}, "mean_difference": -0.3, "mean_absolute_difference_as_percent_of_the_mean_size": 0.8, "mean_absolute_difference_in_changes_between_members_as_percent_of_their_mean_size": null}, "CCSD(T) against ωB97M-V": {"on_each_member's_sign": {"agree": 5, "disagree": 0}, "on_each_pair's_order": {"agree": 4, "disagree": 0, "too_close_to_tell": 6}, "mean_difference": -2.04, "mean_absolute_difference_as_percent_of_the_mean_size": 4.2, "mean_absolute_difference_in_changes_between_members_as_percent_of_their_mean_size": null}}}, {"quantity": "the saddle point's enthalpy over the separate reactants at 298 K, in kJ/mol", "methods_and_checks": ["Single points, in Gaussian bases, on PBE0-D3(BJ) structures, with shared vibrational and spin–orbit terms. CCSD(T) is in a triple-zeta basis, with MP2's correction to quadruple zeta. A member may never have been made. The check that follows covers only the members that are marked as within it. A check on 9 measured activation energies (of β-hydride elimination from alkyls of B, Al and Ga, and of the decay of SiH4, Si2H6 and GeH4) missed its marks, as only 5 gave a saddle in PBE0. With ωB97M-V added for such saddles, 9 of the same cases give one, and ωB97M-V is off by a mean of 10 kJ/mol (6.3%), and most on Si2H6, whose saddle lies under its products. Its changes between like molecules are 83% off, and too few are clear for a verdict. Any complex of the two reactants isn't calculated here. Where a Lewis acid meets a base such as NH3 or H2O, the barrier from their complex can be higher by 100 kJ/mol or more."], "members": [{"member": "SiHCl3 (Z = H)", "ωB97M-V": 105.8, "PBE0-D3(BJ)": 102.6, "r²SCAN-D4": 92.0, "ωB97M(2)": 114.8, "CCSD(T)": 119.0}, {"member": "SiMeCl3 (Z = Me)", "ωB97M-V": 113.6, "PBE0-D3(BJ)": 112.2, "r²SCAN-D4": 102.2, "ωB97M(2)": 122.3, "CCSD(T)": 126.6}, {"member": "Si(nPr)Cl3 (Z = nPr, propyl)", "ωB97M-V": 112.1, "PBE0-D3(BJ)": 110.9, "r²SCAN-D4": 100.7, "ωB97M(2)": 120.8, "CCSD(T)": 125.1}, {"member": "Si(SiCl3)Cl3 (Z = SiCl3, trichlorosilyl)", "ωB97M-V": 97.4, "PBE0-D3(BJ)": 95.9, "r²SCAN-D4": 84.2, "ωB97M(2)": 107.1, "CCSD(T)": 112.0}, {"member": "SiCl4 (Z = Cl)", "ωB97M-V": 119.3, "PBE0-D3(BJ)": 116.2, "r²SCAN-D4": 104.3, "ωB97M(2)": 127.7, "CCSD(T)": 132.2}], "agreement": {"margin": 4.0, "all methods": {"on_each_member's_sign": {"agree": 5, "disagree": 0}, "on_each_pair's_order": {"agree": 7, "disagree": 0, "too_close_to_tell": 3}}, "PBE0-D3(BJ) against ωB97M-V": {"on_each_member's_sign": {"agree": 5, "disagree": 0}, "on_each_pair's_order": {"agree": 8, "disagree": 0, "too_close_to_tell": 2}, "mean_difference": -2.08, "mean_absolute_difference_as_percent_of_the_mean_size": 1.9, "mean_absolute_difference_in_changes_between_members_as_percent_of_their_mean_size": 11.0}, "r²SCAN-D4 against ωB97M-V": {"on_each_member's_sign": {"agree": 5, "disagree": 0}, "on_each_pair's_order": {"agree": 7, "disagree": 0, "too_close_to_tell": 3}, "mean_difference": -13.0, "mean_absolute_difference_as_percent_of_the_mean_size": 11.8, "mean_absolute_difference_in_changes_between_members_as_percent_of_their_mean_size": 18.6}, "ωB97M(2) against ωB97M-V": {"on_each_member's_sign": {"agree": 5, "disagree": 0}, "on_each_pair's_order": {"agree": 9, "disagree": 0, "too_close_to_tell": 1}, "mean_difference": 8.9, "mean_absolute_difference_as_percent_of_the_mean_size": 8.1, "mean_absolute_difference_in_changes_between_members_as_percent_of_their_mean_size": 5.6}, "CCSD(T) against ωB97M-V": {"on_each_member's_sign": {"agree": 5, "disagree": 0}, "on_each_pair's_order": {"agree": 9, "disagree": 0, "too_close_to_tell": 1}, "mean_difference": 13.3, "mean_absolute_difference_as_percent_of_the_mean_size": 12.2, "mean_absolute_difference_in_changes_between_members_as_percent_of_their_mean_size": 7.0}}}]}